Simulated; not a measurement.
{"formula": "CaAgF4", "space_group": "I4/mcm", "property": "lattice thermal conductivity", "of": {"temperature_K": 300}, "method": {"name": "the phonons' Boltzmann equation with three-phonon, four-phonon and isotope scattering but none by spins, and wave-like tunnelling between branches, on forces from r²SCAN", "program": "The DFT code, phono3py 4.13 and FourPhonon 1.3, with our own scripts for the force constants", "known_error": "In our test of r²SCAN near 300 K on 44 crystals that are bonded in three dimensions, it lay typically 13% above single crystals' measured values and 50% above polycrystals', and one in ten was off by a factor of 2. None of those was a metal or a magnet, or held hydrogen."}, "notes": ["Those differ slightly, which adds to the error of any difference between the runs, and can by itself fail a check.", "The crystal is taken as perfectly ordered, and any mixing of its elements on one kind of site, as in a solid solution, would usually lower the conductivity, and greatly if their masses differ widely.", "The conductivity is a mean over directions, for the perfect lattice as it is at 0 K, whether or not that survives to this temperature.", "The force constants were fitted to the forces in 40 randomly displaced supercells, with Born charges found by perturbation theory with PBEsol+U, on the crystal as relaxed in that, with a U of 5 eV on Ag.", "The forces are those of the antiferromagnetic state that was calculated, at 0 K. Heat that the spins carry is left out, and so is their scattering of phonons. That scattering would lower the lattice's part, above all where the spins are disordered. In our test at 300 K, MnF₂, MnO and MnTe, and NiO and Fe₂O₃ with a U, came out at 0.7 to 1.4 times their measured conductivities, but Cr₂O₃ at 3.4 times.", "The strongest bonds set the cubic forces' share, which says little of a loosely held atom.", "The carriers' medians are weighted by the heat that each mode carries, and that of the free path needn't be the product of the other two. These medians follow whichever modes still carry the heat, so more scattering can raise them.", "Branches are counted from the lowest at each wavevector.", "The phonons' mesh has 810 wavevectors, and a listed mode's share of the heat is that of all its equivalent wavevectors together. The modes nearest Γ also stand for the longer waves that the mesh misses, so their shares, and those of the lowest frequencies, depend on the mesh.", "Tunnelling between branches is in the conductivity, and is left out of the shares of the heat and of the medians.", "The heat capacity and the diffusivity too are the vibrations' alone.", "Wavevectors q are in the reciprocal axes of the conventional cell.", "The remaining notes are on the crystal's structure and ground state.", "r²SCAN can choose the wrong magnetic order, or give one to a crystal that really has none."], "caution": "The crystal's structure or ground state is in some doubt; see the notes after the results.", "values": {"conductivity_W_per_m_K": 4.1, "conductivity_by_axis_W_per_m_K": {"a": 3.7, "b": 3.7, "c": 4.7}, "isotopically_pure_conductivity_W_per_m_K": 4.1, "conductivity_in_100_nm_grains_W_per_m_K": 2.9, "conductivity_by_axis_within_one_100_nm_grain_W_per_m_K": {"a": 2.8, "b": 2.8, "c": 3.3}, "frequency_below_which_heat_is_carried_in_100_nm_grains_cm-1": {"50%": 69, "90%": 247}, "percent_of_heat_by_the_lowest_three_branches_in_100_nm_grains": 61, "lattice_thermal_diffusivity_mm2_per_s": 1.5, "isochoric_heat_capacity_MJ_per_m3_K": 2.67, "heat_carriers": {"median_free_path_nm": 29, "median_speed_km_per_s": 2.6, "median_lifetime_ps": 9.1, "percent_of_heat_capacity_that_carries_half_the_heat": 0.78}, "frequency_below_which_heat_is_carried_cm-1": {"50%": 52, "90%": 222}, "percent_of_heat_by_frequency_cm-1": {"0 to 50": 49, "50 to 100": 26, "100 to 150": 8, "150 to 200": 6, "200 to 250": 6, "250 to 300": 3, "over 300": 4}, "percent_of_heat_by_branch": {"1": 23, "2": 28, "3": 22, "4": 1, "5": 2, "6": 1, "7 to 36": 23}, "modes_that_carry_the_most_heat": [{"branch": 2, "at": "q = (1/9, 0, 1/5)", "equivalent_wavevectors": 8, "frequency_cm-1": 26, "speed_km_per_s": 2.8, "lifetime_ps": 68, "percent_of_heat": 5.7}, {"branch": 3, "at": "q = (1/9, 0, 0)", "equivalent_wavevectors": 4, "frequency_cm-1": 34, "speed_km_per_s": 4.8, "lifetime_ps": 30, "percent_of_heat": 4.5}, {"branch": 3, "at": "q = (0, 0, 1/5)", "equivalent_wavevectors": 2, "frequency_cm-1": 35, "speed_km_per_s": 5.6, "lifetime_ps": 46, "percent_of_heat": 4.2}, {"branch": 3, "at": "q = (1/9, 0, 1/5)", "equivalent_wavevectors": 8, "frequency_cm-1": 48, "speed_km_per_s": 5.0, "lifetime_ps": 13, "percent_of_heat": 3.6}, {"branch": 2, "at": "q = (1/9, 0, 0)", "equivalent_wavevectors": 4, "frequency_cm-1": 19, "speed_km_per_s": 2.7, "lifetime_ps": 52, "percent_of_heat": 2.6}, {"branch": 1, "at": "q = (1/9, 0, 0)", "equivalent_wavevectors": 4, "frequency_cm-1": 19, "speed_km_per_s": 2.7, "lifetime_ps": 46, "percent_of_heat": 2.2}, {"branch": 1, "at": "q = (1/9, 0, 1/5)", "equivalent_wavevectors": 8, "frequency_cm-1": 25, "speed_km_per_s": 2.7, "lifetime_ps": 27, "percent_of_heat": 2.1}, {"branch": 2, "at": "q = (1/9, 1/9, 1/5)", "equivalent_wavevectors": 8, "frequency_cm-1": 32, "speed_km_per_s": 2.7, "lifetime_ps": 29, "percent_of_heat": 2.1}], "heat_capacity_weighted_anharmonic_linewidth_percent_of_frequency": 3.0, "cubic_forces_at_classical_thermal_displacements_percent_of_harmonic": 22, "four_phonon_percent_of_heat_carrying_phonons_scattering": 11, "tunnelling_percent_of_conductivity": 10}, "structure": {"cell": {"a": 5.49, "c": 10.884}, "sites": [["Ag", "4d", 0, 0.5, 0], ["Ca", "4a", 0, 0, 0.25], ["F", "16l", 0.1954, 0.6954, 0.1334]], "relaxed_in": "r²SCAN", "starting_structure": "a calculated one, made by putting other elements into a structure from the Materials Project or the Crystallography Open Database and relaxing it with the learned potential PET-OMat"}, "ground_state": {"method": "r²SCAN", "program": "dft", "energy_above_hull_meV_per_atom": 0, "magnetic_order": "antiferromagnetic"}, "notes_on_the_results": {"notes": ["The conductivity would be 12% higher without four-phonon scattering, and unchanged in the relaxation-time approximation.", "Our own correction for the longest sound waves, which phono3py's mesh samples poorly, gives 12% of the conductivity.", "The grains' walls are taken to scatter every phonon. The conductivity in grains includes 0.42 W/(m K) of tunnelling, which was calculated again with the walls' scattering added to the modes' widths. The values by axis within one grain include tunnelling.", "Tunnelling isn't calculated again for the mean values without four-phonon scattering and with one isotope of each element, but is held at 0.41 W/(m K).", "By the fitted force constants, the lowest optical mode at Γ is 92 cm⁻¹, moving the atoms mostly along c, with 62% of its kinetic energy on Ag and 38% on F; and the lowest mode of the waves that double the cell, at the zone-boundary point q = (0, 0, 1), is 74 cm⁻¹, moving the atoms mostly perpendicular to c, with 72% of its kinetic energy on F and 28% on Ca. A mode can be low because its atoms are heavy, so these shares needn't show which atom is held most loosely.", "A separate calculation of its harmonic spectrum, by frozen waves, found no imaginary mode at its own wavevectors.", "The remaining notes are on the crystal's structure and ground state.", "Without a U, the gap in r²SCAN of a compound with moments on an open d shell can be several times too narrow."]}, "run_times": {"this_property": ["Drawing of randomly displaced supercells: 2 s on 4 vCPUs (Intel Xeon).", "r²SCAN single point, 18 runs (spin-polarised): from 31 s (72 atoms, 12 k-points) to 2.7 min (96 atoms, 2×2×2 k-mesh) on 16 vCPUs, summing to 26 min.", "r²SCAN single point, 6 runs (spin-polarised): from 4 s (96 atoms, 2×2×2 k-mesh) to 5 s (120 atoms, 2×2×2 k-mesh) on one H100 GPU, summing to 26 s.", "r²SCAN single point, 19 runs (spin-polarised): from 70 s (96 atoms, 6 k-points) to 12 min (120 atoms, 6 k-points) on 4 vCPUs, summing to 71 min.", "r²SCAN single point (72 atoms, 12 k-points, spin-polarised): 16 min on 4 vCPUs (AMD EPYC 9R45).", "PBEsol+U single point, 5 runs (24 atoms, spin-polarised): from 9 s (36 k-points) to 25 s (16 k-points, light settings) on 4 vCPUs (AMD EPYC), summing to 73 s.", "PBEsol+U search for the lowest filling of the orbitals, 2 runs (24 atoms, 8 k-points, spin-polarised, light settings): 9 to 10 s each on 4 vCPUs.", "PBEsol+U relaxation (24 atoms, 36 k-points, spin-polarised, 5 steps): 8 s on 16 vCPUs (AMD EPYC).", "PBEsol+U single point with band energies, 2 runs (24 atoms, 128 k-points, spin-polarised): 39 s (bands at 43 k-points) and 48 s (bands at 34 k-points) on 4 vCPUs.", "PBEsol+U DFPT permittivity and Born charges with their ground state (24 atoms, 75 k-points, 144-point k-mesh for the field's response in a reduced basis, spin-polarised): 71 s on one H100 GPU.", "phono3py and FourPhonon, phonon Boltzmann transport with three-phonon scattering and randomly sampled four-phonon processes, after a fit of force constants to given forces (12 atoms, 810 three-phonon q-points): 3.6 min on 16 vCPUs (AMD EPYC).", "Together these used 14 vCPU-hours and 97 s of an H100."]}}